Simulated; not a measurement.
{"formula": "Fe2HfIn", "space_group": "Pmma", "property": "magnetic ground state among collinear orders", "method": {"name": "r²SCAN", "program": "dft", "known_error": "On metals of V to Ni other than oxides and halides in our tests, it told rightly whether a magnet has a net moment or is an antiferromagnet in 82 of 96, made strong magnets' net moments 14% too large on average, and gave moments to 13 of 22 that have no magnetic order. Its competing phases and elements may have used any of our builds. Put on one zero, their energies agreed within 0.13 meV per atom in nine of ten, but about one magnetic run in fifty ended in another state."}, "notes": ["The moments are spins alone, and a site's is that within a sphere whose radius is about 0.4 of its atom's shortest bond.", "A label such as Fe1 counts that element's sites, in the structure's order.", "The values with spin–orbit coupling rest on a further run, with no atom moved and the spins started along c. All the others leave it out.", "r²SCAN puts the magnetic metals Cr, Fe and Co too low in energy beside many of their compounds, so one that has been made can seem unstable, most of all where that element is among its competing phases.", "Plain r²SCAN's moments in the antiferromagnetic metals that we tested were about right where the measured ones are large, but 1 to 2 μB too high where those are about 2 μB or less. Plain r²SCAN also gives moments, small or large, to many metals that have no magnetic order."], "caution": "Some of these results are doubtful; see the notes after them.", "structure": {"cell": {"a": 4.926, "b": 3.936, "c": 6.904}, "sites": [["Fe", "2a", 0, 0, 0], ["Fe", "2f", 0.25, 0.5, 0.0986], ["Hf", "2f", 0.25, 0.5, 0.7253], ["In", "2e", 0.25, 0, 0.3666]], "relaxed_in": "r²SCAN", "starting_structure": "a calculated one from the Alexandria database"}, "values": {"magnetic_order": "antiferromagnetic", "kind_of_order_is_decided_in_this_method": true, "net_moment_μB_per_formula_unit": 0.0, "site_moments_μB": {"Fe1": [2.52, -2.52], "Fe2": [2.31, -2.31], "Hf": [0.3, -0.3]}, "with_spin_orbit": {"sizes_of_spin_moments_μB": {"Fe": {"from": 2.31, "to": 2.51}, "Hf": 0.3}}, "without_it_on_the_same_k_points": {"sizes_of_spin_moments_μB": {"Fe": {"from": 2.31, "to": 2.51}, "Hf": 0.3}}, "list_of_orders": [{"order": "the ground state's order (spins opposed in none of the Fe1–Fe2 pairs at 2.41 Å, all of the Fe2–Fe2 pairs at 6.09 Å and all of the Fe1–Fe2 pairs at 6.67 Å)", "energy_meV_per_magnetic_atom": -4.9}, {"order": "parallel spins", "energy_meV_per_magnetic_atom": 0}, {"order": "spins opposed in 1/4 of the Fe1–Fe2 pairs at 2.41 Å, half of the Fe2–Fe2 pairs at 6.09 Å and 3/4 of the Fe1–Fe2 pairs at 6.67 Å", "energy_meV_per_magnetic_atom": 139}, {"order": "spins opposed in all of the Fe1–Fe2 pairs at 2.41 Å, all of the Fe2–Fe2 pairs at 6.09 Å and none of the Fe1–Fe2 pairs at 6.67 Å (1.6 to 2.3 μB on Fe)", "energy_meV_per_magnetic_atom": 392}]}, "ground_state": {"method": "r²SCAN", "program": "dft", "energy_above_hull_meV_per_atom": 102}, "notes_on_the_results": {"notes": ["By their coarse meshes of k-points, the list's energies can be several meV off.", "Spins are parallel out to 4.93 Å, and opposed in all of the Fe2–Fe2 pairs at 6.07 Å and in none of the Fe1–Fe2 pairs at 6.07 Å.", "This is the lowest state found from 26 collinear starts. The list's distances and energies, per Fe, are from rougher runs with fewer k-points, on the structure relaxed from parallel spins. With the two compared states relaxed and with the full k-points, this state lies 4.1 meV per Fe below parallel spins. The list leaves out further states, from +148 up."]}}